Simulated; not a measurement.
{"formula": "Zn2SiO4", "space_group": "I-42d", "property": "point defect", "of": {"defect": "interstitial O"}, "method": {"name": "r²SCAN supercell at one k-point, searched from several starting structures in PBEsol, corrected for its size, and set against HSE06's band edges", "program": "VASP 6.6.1, with our DFT code for the band edges and the permittivity, and pydefect 0.10.1 for the correction", "known_error": "This sort of defect wasn't checked systematically, but donors' levels deeper than 0.1 eV were 0.4 eV from measured ones on average, and anion vacancies' 0.6 eV; formation energies were 0.5 eV off for Schottky and Frenkel pairs, nearly all in halides, and a like calculation of neutral oxygen vacancies was 0.8 eV off."}, "notes": ["Charges from +2 to −2 were calculated, in a supercell of 56 atoms whose images lie 9.5 Å apart. There, at one mean-value k-point, away from Γ, VASP relaxed 18 defect structures with PBEsol, and then, with r²SCAN, the best at each charge that the defect held. A relaxation stops, often at its first step in the second functional, once it is predicted to gain under 4 meV more in the first or 8 meV in the second, and that gain is counted. One that runs out of steps may have up to 50 meV left. The size correction (after Kumagai and Oba) uses a static permittivity of 8.8 to 9.0 by axis.", "O₂ is taken as no richer than at 1000 K and 1 bar, and all else is at 0 K.", "Each charge's spin was chosen in PBEsol, at a k-point that splits degenerate levels, so a higher one may be the true one. Only its likeliest places were calculated, so a lower one may have been missed. Only the nearest neighbours are listed, so longer bonds may be left out. HSE06 often makes so wide a gap too narrow, by a few tenths of an eV or, in the widest, by over 2 eV, so levels may lie further from one edge or both than is given, and one just inside the true gap may be missed. The edges' error also passes into the formation energies of charged states, and of those with a shallow or localised carrier.", "The remaining notes are on the crystal's structure and ground state.", "The measured crystal that matches it was made under high pressure, and may be only metastable at normal pressure.", "A real form can lie above another if it is made at high pressure or temperature. DFT can also misrank two forms, as r²SCAN puts rutile above anatase, and hcp Co above bcc.", "The gap in r²SCAN is typically 20 to 30% too narrow, by our tests."], "caution": "Some of these results are doubtful; see the notes after them.", "structure": {"cell": {"a": 7.013, "c": 6.441}, "sites": [["Zn", "8d", 0.3438, 0.25, 0.125], ["Si", "4a", 0, 0, 0], ["O", "16e", 0.0151, 0.693, 0.3921]], "relaxed_in": "r²SCAN", "starting_structure": "a measured one from the Crystallography Open Database"}, "values": {"host_band_gap_eV": 4.74, "stable_charges": [1, 0, -2], "further_charges_may_be_stable": true, "transition_levels": [{"charges": "+1/0", "above_valence_band_eV": 1.38, "below_conduction_band_eV": 3.36}, {"charges": "0/-2", "above_valence_band_eV": 3.23, "below_conduction_band_eV": 1.5}], "formation_energy_with_fermi_level_at_valence_band_top_eV": {"+1": 1.99, "0": 3.36, "-1": 6.72, "-2": 9.82}, "formation_energy_with_fermi_level_in_mid_gap_eV": 3.36, "growth_for_these_energies": {"favours_the_defect": "most", "chemical_potentials_from_elements_at_0_K_eV": {"O": -1.1}, "in_equilibrium_with": ["O₂ gas at 1000 K and 1 bar"]}, "opposite_growth": {"chemical_potentials_from_elements_at_0_K_eV": {"O": -3.33}, "in_equilibrium_with": ["elemental Zn", "solid SiO₂ from the Materials Project"], "adds_to_formation_energy_eV": 2.23}, "unpaired_electrons": {"+1": 1, "0": 0, "-2": 0}, "capture_of_a_carrier": {"charge_before": -2, "captures": "hole", "zero_phonon_line_eV": 3.1, "relaxation_energy_eV": 0.85, "mean_phonon_energy_meV": 55, "huang_rhys_factor": 15.5, "classical_barrier_to_nonradiative_capture_eV": 1.49, "emission_peak_if_radiative_eV": 2.25, "emission_width_at_300_K_eV": 0.57}}, "ground_state": {"method": "r²SCAN", "program": "our DFT code", "energy_above_hull_meV_per_atom": 16, "magnetic_order": "none"}, "notes_on_the_results": {"notes": ["Aligned by the mean electrostatic potential, HSE06's valence-band top lies 0.94 eV below r²SCAN's, and its conduction-band bottom 0.39 eV above r²SCAN's, whose gap is 3.41 eV with the supercell's settings. Unless it is said below, a deep level stays put while those edges move, so its depth changes by that edge's shift.", "The level (0/−2) takes more than one electron at once (negative U), and there the charge −1 lies 0.13 eV higher. It isn't clear whether one of its orbitals shifts with a band edge from r²SCAN to HSE06, which leaves its level (+2/+1) unsettled.", "At a charge of −2, it has 2 Si at 1.80 Å and 2 Zn at 2.05 Å. At a charge of 0, it has 1 O at 1.46 Å and 1 Si at 1.66 Å, and one O atom has moved 0.8 Å away from it. At a charge of +1, with one unpaired electron and 66% of the atoms' spin on two O, it has 1 O at 1.36 Å. At a charge of +2, it has 1 O at 1.36 Å.", "From its element at 0 K, whatever else that would form, it costs 1.10 eV less.", "At a charge of −2 the defect can capture a hole from the valence-band top, which frees 3.10 eV. The atoms then move, by 2.2 amu^½ Å in mass-weighted distance, and give 0.85 eV to phonons, so the emission peaks at 2.25 eV. Of that relaxation, 0.41 eV is the correction for the cell's size, mostly for the ions' polarisation beyond it. The motion and its forces are only those within the cell. By the forces that set off that motion, the phonons' mean energy is 55 meV, and so the Huang–Rhys factor is 15. That makes the band 0.51 eV wide at half its height in the cold, and 0.57 eV at 300 K. The two states' parabolas cross 1.5 eV up, which is the classical barrier to capture without light. Any error in HSE06's gap passes into these energies. This capture is at the level (−1/−2), 3.10 eV above the valence-band top and 1.63 eV below the conduction-band bottom. That isn't among the levels above, since the state at a charge of −1 misses being stable by 0.13 eV where it comes nearest. In that state, with one unpaired electron and 87% of the atoms' spin on three O, it has 2 Si at 1.85 Å, 2 Zn at 2.11 Å and 2 O at 2.17 Å. Stiff modes rule the phonons' mean energy, so the Huang–Rhys factor is a lower bound. The hole is taken from its band's edge, though by this method it first traps itself in this crystal, by 0.47 eV, which would lower the zero-phonon line by as much. In our tests in GaN, this method's emission peaks were 0.15 to 0.9 eV too low.", "At a charge of +2, but for the move of the valence-band top to HSE06's, holes are bound hardly more deeply than in the perfect crystal, if at all, and may lie on the host. So that charge isn't counted. Whether a charge more positive than +1 is stable isn't known, since that turns on an energy that this method can't give.", "These numbers aren't settled, and are only for information. With the Fermi level at the valence-band top, the formation energy came out at 1.77 eV at a charge of +2. Counted from the valence-band top, the runs put the level (+2/+1) at 0.22 eV.", "The remaining notes are on the crystal's structure and ground state.", "The crystal lies 16 meV per atom above another structure of this formula, a measured one (COD 9007627) in space group R-3."]}, "run_times": {"this_property": ["Our DFT code, r²SCAN single point (14 atoms, 4×4×4 k-mesh): 8 s on 4 vCPUs (AMD EPYC).", "Our DFT code, HSE06 single point with band energies (14 atoms, 32 k-points, bands at 1 k-point): 18 s on 16 vCPUs (AMD EPYC).", "Our DFT code, r²SCAN single point with band energies (14 atoms, 5×5×5 k-mesh, bands at 4 k-points): 11 s on 4 vCPUs (AMD EPYC).", "Our DFT code, r²SCAN DFPT Γ-point phonons, permittivity and Born charges with their ground state (14 atoms, 4×4×4 k-mesh, further k-points of its own for the field's response): 22 s on 16 vCPUs (AMD EPYC).", "pydefect, finite-size charge corrections, 18 runs: 2 to 3 s each on 4 vCPUs (Intel Xeon), summing to 41 s.", "Its runs, timed or not, include those on the perfect crystal, and any on an element, but not those behind its hull of competing phases."]}}